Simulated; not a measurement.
{"formula": "LaCuOTe", "space_group": "P4/nmm", "property": "phonon spectrum", "method": {"name": "harmonic phonons by finite displacements in r²SCAN", "program": "Our DFT code for the forces and phonopy 4.13 for the interpolation, with our own scripts for the force constants and sums", "known_error": "In our tests of r²SCAN, 11 of 136 crystals with a measured structure had an imaginary mode, and in 7 crystals whose lowest mode was at 20i to 73i cm⁻¹, VASP's lay within 9 cm⁻¹ of it."}, "notes": ["The force constants are from frozen waves at 8 distinct wavevectors, on a superlattice that is at least 11 Å across.", "The LO–TO splitting is from Born charges and ε∞ found by perturbation theory in our DFT code with r²SCAN.", "The optical frequencies at Γ are without the shift of the longitudinal modes.", "The zone's boundary is listed only where a wave doubles the cell.", "The dispersion's lines are in the reciprocal axes of the conventional cell, and run from Γ up to the wave that doubles the primitive cell. A point with * is interpolated, which is least sure for the lowest branches, and can make a real mode imaginary. At ζ = 0 the longitudinal modes have their shift for that direction.", "A negative frequency is an imaginary one.", "The values leave out spin–orbit coupling.", "The remaining notes are on the crystal's structure and ground state.", "r²SCAN puts Cu's and Ag's filled d levels too high, so such a compound's gap is typically 0.6 to 1.1 eV too narrow, and can close.", "With spin–orbit coupling a gap in r²SCAN is usually too narrow, so it needn't be nearer the real one than the gap without."], "caution": "Some of these results are doubtful; see the notes after them.", "structure": {"origin_choice": 2, "cell": {"a": 4.178, "c": 9.376}, "sites": [["La", "2c", 0.25, 0.25, 0.3737], ["Cu", "2a", 0.75, 0.25, 0], ["O", "2b", 0.75, 0.25, 0.5], ["Te", "2c", 0.25, 0.25, 0.8266]], "relaxed_in": "r²SCAN", "starting_structure": "a calculated one from the Materials Project"}, "values": {"has_imaginary_modes": true, "most_imaginary_frequency_cm-1": -24, "most_imaginary_at": "Z", "highest_frequency_cm-1": 511, "optical_frequencies_at_gamma_cm-1": [18, 18, 63, 63, 77, 105, 119, 119, 119, 119, 138, 138, 138, 141, 182, 280, 280, 295, 400, 400, 409], "highest_longitudinal_frequency_at_gamma_cm-1": 511, "frequencies_at_zone_boundary_cm-1": {"Z": [-24, -24, 42, 42, 57, 57, 57, 59, 106, 114, 114, 125, 125, 137, 137, 145, 151, 183, 281, 281, 293, 400, 400, 511], "R": [32, 32, 56, 56, 76, 76, 89, 89, 103, 103, 127, 127, 145, 145, 148, 148, 180, 180, 309, 309, 343, 343, 436, 436], "X": [32, 32, 52, 52, 79, 79, 93, 93, 103, 103, 127, 127, 145, 145, 146, 146, 180, 180, 313, 313, 343, 343, 432, 432], "A": [36, 36, 61, 61, 96, 96, 108, 108, 116, 116, 139, 139, 148, 148, 150, 150, 200, 200, 265, 265, 277, 277, 493, 493], "M": [37, 37, 59, 59, 96, 96, 112, 112, 117, 117, 136, 136, 147, 147, 149, 149, 201, 201, 265, 265, 277, 277, 494, 494]}, "dispersion_cm-1": {"(ζ, 0, 0)": {"ζ = 0": [0, 0, 0, 18, 18, 63, 67, 77, 105, 119, 119, 119, 132, 138, 138, 138, 141, 182, 280, 295, 371, 400, 400, 409], "ζ = 1/12*": [-12, 15, 21, 28, 33, 65, 67, 75, 104, 118, 120, 124, 134, 138, 139, 139, 141, 179, 282, 294, 376, 388, 398, 417], "ζ = 1/8*": [-3, 22, 23, 41, 42, 66, 69, 73, 103, 118, 120, 129, 135, 138, 140, 140, 142, 177, 285, 293, 379, 382, 396, 422], "ζ = 1/4*": [29, 34, 36, 57, 57, 71, 77, 84, 99, 115, 122, 135, 140, 141, 143, 144, 153, 172, 294, 299, 352, 385, 403, 433], "ζ = 3/8*": [31, 34, 53, 55, 61, 82, 91, 92, 98, 111, 124, 131, 141, 144, 144, 147, 171, 178, 300, 319, 329, 366, 421, 437], "ζ = 1/2": [32, 32, 52, 52, 79, 79, 93, 93, 103, 103, 127, 127, 145, 145, 146, 146, 180, 180, 313, 313, 343, 343, 432, 432]}, "(ζ, ζ, 0)": {"ζ = 0": [0, 0, 0, 18, 18, 63, 67, 77, 105, 119, 119, 119, 132, 138, 138, 138, 141, 182, 280, 295, 371, 400, 400, 409], "ζ = 1/12*": [-15, 24, 32, 36, 37, 66, 69, 73, 102, 122, 123, 124, 134, 139, 139, 140, 142, 177, 278, 294, 382, 385, 393, 423], "ζ = 1/8*": [-7, 35, 42, 45, 45, 69, 70, 76, 99, 125, 127, 130, 135, 139, 141, 141, 143, 174, 276, 294, 370, 385, 399, 432], "ζ = 1/4": [32, 46, 56, 57, 70, 70, 86, 95, 105, 128, 132, 138, 138, 142, 144, 147, 163, 181, 268, 290, 332, 345, 446, 461], "ζ = 3/8*": [34, 40, 58, 60, 89, 93, 95, 105, 113, 124, 136, 138, 145, 146, 148, 149, 189, 195, 265, 282, 293, 297, 481, 485], "ζ = 1/2": [37, 37, 59, 59, 96, 96, 112, 112, 117, 117, 136, 136, 147, 147, 149, 149, 201, 201, 265, 265, 277, 277, 494, 494]}, "(0, 0, ζ)": {"ζ = 0": [0, 0, 0, 18, 18, 63, 63, 88, 105, 119, 119, 119, 119, 138, 138, 138, 156, 182, 280, 280, 295, 400, 400, 511], "ζ = 1/8*": [-14, -14, 15, 25, 25, 63, 63, 86, 105, 117, 117, 121, 121, 138, 138, 139, 155, 182, 280, 280, 294, 400, 400, 511], "ζ = 1/4*": [-20, -20, 30, 33, 33, 61, 61, 79, 105, 115, 115, 123, 123, 138, 138, 141, 154, 182, 281, 281, 294, 400, 400, 511], "ζ = 3/8*": [-23, -23, 39, 39, 45, 59, 59, 70, 106, 114, 114, 125, 125, 137, 137, 144, 152, 183, 281, 281, 293, 400, 400, 511], "ζ = 1/2": [-24, -24, 42, 42, 57, 57, 57, 59, 106, 114, 114, 125, 125, 137, 137, 145, 151, 183, 281, 281, 293, 400, 400, 511]}}, "density_of_states": {"bin_width_cm-1": 40, "percent_of_modes": [8, 16, 17, 28, 7, 0, 2, 9, 4, 3, 2, 4, 1], "percent_imaginary": 0.3}, "mean_frequency_cm-1": null, "zero_point_energy_meV_per_atom": null, "vibrational_entropy_J_per_K_mol_atoms": null, "isochoric_heat_capacity_J_per_K_mol_atoms": null}, "ground_state": {"method": "r²SCAN", "program": "our DFT code", "energy_above_hull_meV_per_atom": 9, "magnetic_order": "none"}, "notes_on_the_results": {"notes": ["There are imaginary modes at 1 of the 8 wavevectors that were calculated. The lowest calculated mode is 24i cm⁻¹ at Z. It has 38% of its kinetic energy on Cu, 34% on Te and 26% on La, and moves the atoms mostly perpendicular to c. Cu moves furthest. So the crystal would probably distort at 0 K, unless zero-point motion prevents it. Heat can make such a structure stable, which harmonic phonons can't show.", "The sums over the modes don't count as values, since they need every mode to be real. With every imaginary mode, which is 0.3% of all, taken as a real one of the same size, the sums over the zone give a mean frequency of 169 cm⁻¹, a zero-point energy of 31.4 meV per atom, and at 298 K an entropy of 37.5 and a heat capacity of 23.1 J/(K·mol of atoms). The lowest gap in the spectrum runs from 201 to 264 cm⁻¹."]}, "run_times": {"this_property": ["Our DFT code, r²SCAN single point, 9 runs (8 atoms, 128 k-points): 11 to 24 s each on 4 vCPUs (AMD EPYC), summing to 2.8 min.", "Our DFT code, r²SCAN single point, 23 runs: from 14 s (16 atoms, 64 k-points) to 46 s (32 atoms, 32 k-points) on 16 vCPUs (AMD EPYC), summing to 9.9 min.", "Our DFT code, r²SCAN DFPT permittivity and Born charges with their ground state (8 atoms, 128 k-points, 432-point k-mesh for the density and further k-points of its own for the field's response): 49 s on 16 vCPUs (AMD EPYC).", "phonopy, phonon spectrum and thermal properties from given force constants (8 atoms): 2 s on 4 vCPUs (Intel Xeon).", "phonopy, phonon density of states from given force constants (8 atoms): 1 s on 4 vCPUs (Intel Xeon).", "phonopy, phonon dispersion from given force constants (8 atoms): 1 s on 4 vCPUs (Intel Xeon).", "Together these used 3.0 vCPU-hours."]}}